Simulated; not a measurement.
{"formula": "B6O", "space_group": "R-3m", "property": "the elastic constants, and the bulk, shear and Young's moduli, in a hybrid", "method": {"name": "small strains in a hybrid, starting from the crystal as relaxed in r²SCANh", "program": "dft", "run_in": "r²SCANh", "as_run": ["The DFT code strained the relaxed crystal in r²SCANh. Its stresses are corrected for a coarse k-mesh by runs of r²SCAN."], "in_general": "The crystal is strained slightly along each independent direction, in the hybrid that relaxed it and its own magnetic order. Each cell's atoms are relaxed on a coarse k-mesh, and r²SCAN's change of stress on a fine one corrects for that, except in a magnetic or correlated insulator, or where a strain nearly closes r²SCAN's gap. The moduli are Hill's means at 0 K. The DFT code relaxes the crystal and each strained cell's atoms, and gives the stresses. Our own scripts combine them and fit the constants."}, "notes": ["The DFT code strained the relaxed crystal in r²SCANh. Its stresses are corrected for a coarse k-mesh by runs of r²SCAN."], "structure": {"cell": {"a": 5.363, "c": 12.261}, "sites": [["B", "18h", 0.1104, 0.8896, 0.3875], ["B", "18h", 0.158, 0.842, 0.1404], ["O", "6c", 0, 0, 0.1221]], "relaxed_in": "r²SCANh", "starting_structure": "a measured one from the Crystallography Open Database"}, "values": {"bulk_modulus_in_GPa": 241, "shear_modulus_in_GPa": 224, "Young's_modulus_in_GPa": 513}, "notes_on_the_results": {"notes": ["Elastic constants in GPa (atoms relaxed under strains of about 1%, x along a and y in the plane of a and b): C₁₁ = 628, C₁₂ = 129, C₁₃ = 48.3, C₃₃ = 490, C₄₄ = 191, C₁₄ = 24.8.", "A polycrystal, by Hill's mean: bulk modulus 241 GPa, shear modulus 224 GPa, Young's modulus 513 GPa, Poisson's ratio 0.15.", "Held at the hybrid's lattice and not its own, and with its atoms relaxed, r²SCAN gives a bulk modulus of 241 GPa and a shear modulus of 221 GPa."]}, "run_times": {"this_calculation": ["r²SCAN relaxation in a fixed cell for the elastic constants (14 atoms, 6×6×6 k-mesh, 4 steps): 10 s on 4 vCPUs (AMD EPYC).", "r²SCAN relaxation in a fixed cell for the elastic constants, 4 runs (14 atoms, 6×6×6 k-mesh, 4 steps): 4 to 9 s each on 16 vCPUs, summing to 25 s.", "r²SCANh relaxation in a fixed cell for the elastic constants, 4 runs (14 atoms, 4×4×4 k-mesh, 3 steps): 6 to 9 s each on 16 vCPUs, summing to 30 s.", "r²SCAN single point for the elastic constants, 8 runs (14 atoms): from 4 s (4×4×4 k-mesh) to 6 s (6×6×6 k-mesh) on 4 vCPUs (AMD EPYC), summing to 39 s.", "Together these used 18 vCPU-minutes."]}}